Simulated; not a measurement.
{"formula": "Sr8P5Cl", "space_group": "I-4", "property": "band gap", "method": {"name": "HSE06, without phonons or spin–orbit coupling, but for the values that name the coupling", "program": "dft", "known_error": "In our tests on 150 semiconductors to which it gave 1 to 4 eV, HSE06 missed the measured gap by 0.3 eV on average, and was up to about 1 eV too narrow in ionic ones."}, "values": {"band_gap_eV": 2.18, "gap_type": "direct", "valence_top_at": "Γ", "conduction_bottom_at": "Γ", "least_direct_gap_eV": 2.18, "band_gap_with_spin_orbit_eV": 2.16}, "structure": {"cell": {"a": 9.237, "c": 9.225}, "sites": [["Sr", "8g", 0.0693, 0.3103, 0.931], ["Sr", "8g", 0.0715, 0.173, 0.3075], ["P", "2a", 0, 0, 0], ["P", "8g", 0.1326, 0.2479, 0.6202], ["Cl", "2c", 0, 0.5, 0.25]], "relaxed_in": "r²SCAN+rVV10", "starting_structure": "a calculated one from the Alexandria database"}, "ground_state": {"method": "r²SCAN+rVV10", "program": "dft", "energy_above_hull_meV_per_atom": 0, "band_gap_eV": 1.83, "magnetic_order": "none"}, "notes_on_the_results": {"notes": ["The gap with spin–orbit coupling is HSE06's, less the 0.02 eV that the coupling takes from the gap in r²SCAN on this structure."]}, "run_times": {"this_property": ["HSE06 single point with band energies (14 atoms, 3×3×3 k-mesh, bands at 4 k-points): 19 s on 16 vCPUs (AMD EPYC).", "r²SCAN single point, 2 runs (14 atoms): 9 s (3×3×3 k-mesh) and 31 s (96 k-points) on 4 vCPUs (Intel Xeon).", "r²SCAN single point with band energies (14 atoms, 3×3×3 k-mesh, bands at 44 k-points): 12 s on 16 vCPUs (AMD EPYC).", "r²SCAN single point with band energies (14 atoms, 3×3×3 k-mesh, bands at 3 k-points): 20 s on 4 vCPUs (Intel Xeon).", "r²SCAN+SOC single point with band energies (14 atoms, 3×3×3 k-mesh, with a search for the band edges over many further k-points): 34 s on 16 vCPUs (AMD EPYC).", "Together these used 21 vCPU-minutes.", "Of these, the runs added for a study of the band edges with spin–orbit coupling (methods run: r²SCAN, r²SCAN+SOC) used 16 vCPU-minutes.", "A calculation may also rest on runs that weren't added for it."]}}